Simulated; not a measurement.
{"material": "amorphous Si₆₇Al₂₆P₇ oxide", "family": "silicate glasses and oxynitrides", "design": {"base": "Si", "second": "P", "second_percent": 7, "third": "Al", "third_percent": 26, "fourth": null, "fourth_percent": 0, "nitrogen": 0}, "nominal_atomic_percent": {"Al": 8.95, "O": 65.58, "P": 2.41, "Si": 23.06}, "method": "One cell of this glass, which learned potentials quenched from the melt and DFT then relaxed. One cell's values scatter about the glass's. Springs kept the hot anions from pairing. So fast a quench leaves more disorder than a real glass has, and the composition may really crystallise or unmix. VASP then calculated the cells in r²SCAN+rVV10 at one k-point, without spin. A cell counts as relaxed if no force is over 0.15 eV/Å. A learned potential proposes how the ions follow a strain or a field, and directions in which it slides are pinned. That can leave one cell's modulus a fifth too high. The moduli are Voigt's averages, an upper bound. Neighbours are counted within 1.32 times the cation's usual distance to its three nearest anions, and their means are over the cations. The mean bond length averages each kind of bond's median. The formation energy is from the elements' crystals and molecules, whose runs had their own cutoff and k-meshes, with no correction. The electrons' responses are plain r²SCAN's. The spectrum is of independent electrons on a finer mesh, with the empty bands raised by HSE06's shift. Tauc's line is fitted where α is 30,000 to 200,000 per cm, and no gap is given where it ends well below the cells' lowest transitions. The index is at 633 nm, from ε∞ in a finite field, with that spectrum's dispersion.", "check_against_measurements": {"summary": "Against measurements on dense films and bulk glasses of oxides and oxynitrides, this method's mean error, and its root-mean-square error in a change, were: density 1% low and 5% (45 cases); Young's modulus 18% low and 21% (29 cases); index 1% high and 3% (34 cases); dielectric constant κ 3% low and 37% (76 cases); Tauc gap 13% low and 23% (31 cases, and 1 with no value). Over amorphous materials of all sorts, they were 1% high and 2% for 50 bond lengths, and 1% high and 13% for 53 coordination numbers. No formation energy or thermal conductivity was compared.", "properties": {"density": {"bar": "met", "least_change_taken_as_resolved": "12%"}, "Young's modulus": {"bar": "missed, with an error in a change of 21% (23% among films), against a bar of 11% and 64% for predicting no change", "least_change_taken_as_resolved": "26%"}, "refractive index": {"bar": "missed, with an error in a change of 4.1% among films, against a bar of 3.5% and 19% for predicting no change", "least_change_taken_as_resolved": "7%"}, "dielectric constant κ": {"bar": "missed, with an error in a change of 37% (45% among films), against a bar of 15% and 90% for predicting no change", "least_change_taken_as_resolved": "57%"}, "Tauc gap": {"bar": "missed, with an error in a change of 23%, against a bar of 9% and 39% for predicting no change", "least_change_taken_as_resolved": "26%"}, "mean bond length": {"bar": "missed, with an error in a change of 2.7% among films, against a bar of 2% and 22% for predicting no change", "least_change_taken_as_resolved": "4%"}, "mean coordination number": {"bar": "missed, with an error in a change of 13% (15% among films), against a bar of 10% and 69% for predicting no change", "least_change_taken_as_resolved": "17%"}}}, "atoms_in_the_cell": {"Al": 9, "O": 67, "P": 3, "Si": 23}, "density_g_per_cm3": 2.219, "youngs_modulus_gpa": 73.545, "mean_coordination": 4.086, "mean_bond_length_angstrom": 1.655, "formation_energy_ev_per_atom": -2.947, "static_dielectric_constant": 4.216, "refractive_index": 1.466, "tauc_gap_ev": 7.16, "bulk_modulus_gpa": 50.115, "shear_modulus_gpa": 29.291, "electronic_dielectric_constant": 2.127, "hse06_gap_between_levels_at_gamma_ev": 6.36, "failures": [], "structure_from_the_learned_potential": {"cubic_cell_side_angstrom": 11.549, "positions_angstrom": {"Al": [[2.086, 0.587, 9.029], [3.58, 8.58, 11.207], [9.948, 2.992, 6.055], [7.93, 10.793, 6.294], [7.596, 8.879, 3.378], [7.264, 11.219, 9.046], [2.701, 10.984, 5.807], [7.688, 2.175, 11.404], [8.085, 7.058, 1.565]], "O": [[11.376, 2.069, 5.827], [6.985, 0.271, 5.29], [8.116, 1.643, 9.713], [3.483, 0.084, 4.243], [0.175, 8.425, 2.212], [8.006, 10.265, 10.238], [1.666, 5.351, 10.983], [7.783, 1.244, 2.996], [11.235, 7.067, 11.39], [10.997, 9.104, 4.492], [2.577, 2.26, 9.038], [9.559, 2.722, 7.819], [2.062, 8.031, 7.531], [6.48, 8.295, 9.614], [6.211, 2.741, 4.374], [7.679, 8.17, 0.372], [2.859, 8.986, 9.714], [4.703, 7.41, 4.404], [3.098, 9.337, 5.391], [3.058, 11.467, 1.771], [9.677, 5.365, 10.312], [8.64, 5.519, 1.231], [11.084, 4.642, 0.872], [7.234, 0.653, 0.576], [0.597, 0.686, 8.098], [11.374, 6.965, 8.797], [4.963, 3.14, 8.751], [4.301, 1.408, 0.019], [3.065, 3.711, 6.952], [3.314, 5.026, 9.183], [0.319, 6.609, 6.285], [2.314, 8.602, 0.971], [5.262, 5.034, 3.414], [6.897, 7.389, 7.24], [8.391, 0.41, 7.763], [10.797, 6.532, 3.93], [5.384, 0.251, 2.572], [2.828, 10.709, 7.671], [4.738, 1.687, 6.592], [3.681, 3.094, 4.498], [7.018, 6.2, 4.993], [7.583, 8.836, 5.13], [3.908, 6.837, 11.172], [6.285, 3.161, 11.498], [4.628, 8.718, 7.736], [9.613, 10.7, 5.918], [11.267, 9.038, 7.151], [1.388, 6.343, 1.76], [8.648, 2.327, 5.218], [2.308, 1.284, 6.095], [9.078, 3.114, 0.185], [7.008, 9.957, 7.643], [4.727, 2.872, 2.108], [9.177, 7.94, 9.798], [10.234, 4.61, 5.675], [3.873, 4.138, 0.026], [7.388, 10.24, 2.452], [2.326, 7.87, 3.386], [7.095, 2.513, 7.582], [5.772, 0.545, 8.791], [2.32, 11.546, 10.632], [9.126, 8.114, 2.752], [6.715, 7.342, 2.757], [4.389, 10.132, 0.024], [9.291, 7.039, 6.046], [0.739, 11.045, 5.744], [4.285, 9.613, 3.042]], "P": [[8.373, 1.909, 8.222], [4.045, 11.168, 2.913], [1.597, 7.84, 2.028]], "Si": [[3.471, 2.505, 5.974], [10.989, 9.95, 5.863], [7.414, 1.643, 4.525], [3.281, 5.412, 10.768], [3.1, 9.109, 8.172], [10.327, 6.839, 10.029], [3.397, 3.546, 8.559], [0.537, 5.801, 0.437], [7.863, 8.687, 10.436], [0.504, 7.65, 7.502], [7.01, 0.186, 2.066], [6.188, 8.576, 8.062], [4.812, 2.895, 0.474], [10.637, 8.026, 3.378], [5.594, 1.9, 7.966], [5.879, 6.423, 3.874], [7.732, 7.351, 5.883], [10.548, 6.119, 5.504], [3.555, 11.519, 0.107], [0.694, 1.013, 6.553], [9.554, 4.609, 0.253], [5.0, 3.418, 3.576], [3.621, 8.558, 4.132]]}}, "structure_relaxed_by_dft": {"cubic_cell_side_angstrom": 11.54, "positions_angstrom": {"Al": [[2.08, 0.574, 9.019], [3.584, 8.578, 11.205], [9.931, 2.99, 6.058], [7.916, 10.772, 6.28], [7.588, 8.871, 3.375], [7.27, 11.221, 9.042], [2.706, 10.986, 5.8], [7.686, 2.163, 11.383], [8.076, 7.04, 1.566]], "O": [[11.348, 2.058, 5.829], [6.959, 0.266, 5.292], [8.096, 1.631, 9.692], [3.474, 0.092, 4.234], [0.175, 8.424, 2.206], [8.026, 10.263, 10.225], [1.669, 5.34, 10.981], [7.772, 1.248, 2.996], [11.227, 7.061, 11.383], [10.989, 9.098, 4.489], [2.565, 2.248, 9.011], [9.533, 2.726, 7.82], [2.066, 8.031, 7.531], [6.468, 8.307, 9.622], [6.198, 2.741, 4.375], [7.695, 8.164, 0.378], [2.873, 8.983, 9.712], [4.707, 7.416, 4.402], [3.099, 9.341, 5.397], [3.063, 11.463, 1.766], [9.678, 5.351, 10.305], [8.625, 5.498, 1.229], [11.076, 4.637, 0.88], [7.225, 0.65, 0.572], [0.589, 0.676, 8.095], [11.371, 6.949, 8.789], [4.943, 3.139, 8.746], [4.313, 1.406, 0.009], [3.058, 3.718, 6.937], [3.298, 5.029, 9.169], [0.335, 6.605, 6.269], [2.316, 8.596, 0.971], [5.25, 5.029, 3.418], [6.913, 7.389, 7.252], [8.377, 0.417, 7.741], [10.8, 6.524, 3.914], [5.38, 0.258, 2.58], [2.831, 10.716, 7.672], [4.72, 1.683, 6.586], [3.667, 3.082, 4.483], [7.013, 6.195, 4.997], [7.578, 8.835, 5.132], [3.91, 6.834, 11.169], [6.295, 3.162, 11.479], [4.632, 8.723, 7.72], [9.601, 10.692, 5.922], [11.252, 9.024, 7.15], [1.389, 6.349, 1.761], [8.627, 2.313, 5.236], [2.297, 1.287, 6.088], [9.086, 3.089, 0.171], [7.013, 9.956, 7.642], [4.731, 2.869, 2.099], [9.164, 7.923, 9.779], [10.226, 4.605, 5.679], [3.876, 4.13, 0.013], [7.377, 10.234, 2.457], [2.321, 7.883, 3.381], [7.073, 2.513, 7.579], [5.766, 0.538, 8.787], [2.323, 11.539, 10.624], [9.112, 8.096, 2.755], [6.713, 7.33, 2.757], [4.402, 10.124, 0.031], [9.298, 7.038, 6.03], [0.74, 11.03, 5.745], [4.28, 9.613, 3.037]], "P": [[8.349, 1.906, 8.205], [4.041, 11.165, 2.911], [1.596, 7.844, 2.026]], "Si": [[3.454, 2.504, 5.963], [10.979, 9.942, 5.863], [7.395, 1.639, 4.526], [3.283, 5.409, 10.756], [3.104, 9.111, 8.164], [10.322, 6.831, 10.017], [3.376, 3.548, 8.547], [0.54, 5.794, 0.44], [7.865, 8.684, 10.432], [0.509, 7.641, 7.495], [6.999, 0.186, 2.066], [6.188, 8.576, 8.062], [4.819, 2.893, 0.466], [10.628, 8.024, 3.373], [5.571, 1.895, 7.964], [5.873, 6.416, 3.876], [7.735, 7.346, 5.886], [10.554, 6.112, 5.49], [3.561, 11.512, 0.104], [0.687, 1.006, 6.549], [9.55, 4.592, 0.254], [4.988, 3.412, 3.57], [3.619, 8.56, 4.136]]}}, "run_times": ["melt and quench on the learned potential PET-MAD-S 1.6 (with VASP's single points, to correct its pressure), 6 runs (96 to 104 atoms): 3,617 to 6,922 s each on 4 vCPUs (AMD EPYC, Intel Xeon).", "r²SCAN+rVV10 relaxation in VASP, 6 runs (96 to 104 atoms): 229 to 660 s each on 16 vCPUs (AMD EPYC, Intel Xeon).", "r²SCAN response to a field in VASP, 4 runs (96 to 104 atoms): 761 to 1,685 s each on 16 vCPUs (AMD EPYC, Intel Xeon).", "r²SCAN response to a field in VASP (again, by damped steps, as the Born charges had missed their sum rule), 3 runs (96 to 104 atoms): 2,138 to 2,896 s each on 16 vCPUs (AMD EPYC).", "r²SCAN+rVV10 force constants in VASP, 4 runs (96 to 104 atoms): 626 to 1,031 s each on 16 vCPUs (AMD EPYC).", "r²SCAN+rVV10 elastic constants in VASP, 6 runs (96 to 104 atoms): 769 to 1,516 s each on 16 vCPUs (AMD EPYC, Intel Xeon).", "HSE06 levels in VASP, 4 runs (96 to 104 atoms): 146 to 167 s each on 16 vCPUs (AMD EPYC).", "r²SCAN optical spectrum in VASP, 4 runs (96 to 104 atoms): 563 to 751 s each on 16 vCPUs (AMD EPYC)."]}